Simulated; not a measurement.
{"formula": "CsYbTe4", "space_group": "P4/nbm", "property": "magnetic moments under pressure", "method": {"name": "r²SCAN+rVV10, from cells of slightly less and more volume with the shape and atoms relaxed, at 0 K", "program": "dft", "known_error": "In our tests of r²SCAN on three strongly magnetic metals, the net moment's fall with pressure was within 12% of the measured one in two of them, but three times too small in YFe₂, and in 29 crystals whose d ln m/d ln V was 1 or more, another meta-GGA found no magnetic order in half, and typically differed by a factor of two in the rest."}, "notes": ["The values leave out spin–orbit coupling.", "The remaining notes are on the crystal's structure and ground state.", "r²SCAN binds trivalent Yb too weakly, by about 0.6 eV for each Yb atom beyond its usual error, and divalent YbCl₂ by 0.4, in our tests against measurement. It also puts Yb's filled 4f levels too high, which narrows the gap of a compound of divalent Yb or closes it.", "r²SCAN+rVV10 can give a metal moments that are too large, or that the real one lacks, and can choose the wrong order."], "caution": "The crystal's structure or ground state is in some doubt; see the notes after the results.", "values": {"log_moment_slope_with_log_volume": -0.26, "hydrostatic_bulk_modulus_GPa": 28.5}, "structure": {"origin_choice": 2, "cell": {"a": 6.757, "c": 9.623}, "sites": [["Cs", "2a", 0.25, 0.25, 0], ["Yb", "2b", 0.25, 0.25, 0.5], ["Te", "8m", 0.104, 0.896, 0.3029]], "relaxed_in": "r²SCAN+rVV10", "starting_structure": "a guess, made by putting other elements into another crystal's structure, and relaxing or resizing it with learned potentials"}, "ground_state": {"method": "r²SCAN+rVV10", "program": "dft", "energy_above_hull_meV_per_atom": 0, "magnetic_order": "antiferromagnetic"}, "notes_on_the_results": {"notes": ["With 2% less and more volume (steps of 0.02 in ln V), and the shape and atoms relaxed, in the same magnetic order, the pressure changes by +0.60 and −0.54 GPa, which is a bulk modulus of 28.5 GPa. Each 1% of volume changes a by 0.26% and c by 0.48%.", "The integral of the spin density's size, which is 0.08 μB per atom, changes by +0.49% when squeezed and by −0.57% when stretched, so d ln m/d ln V is −0.26.", "The remaining notes are on the crystal's structure and ground state.", "With an open 4f shell on Yb, the crystal may really have a gap: in our tests r²SCAN left none in NaYbS₂, to which HSE06 gave 2.2 eV."]}, "run_times": {"this_property": ["r²SCAN+rVV10 relaxation in a fixed cell, 5 runs (12 atoms, 216 k-points, spin-polarised): from 2.1 min (1 step) to 3.9 min (3 steps) on 16 vCPUs (AMD EPYC), summing to 16 min."]}}